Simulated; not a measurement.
{"formula": "RbNa3Li12Si4O16", "space_group": "I4/m", "property": "electronic permittivity and Born charges", "method": {"name": "HSE06 perturbation theory, with the ions held, on the structure from r²SCAN", "program": "dft", "known_error": "In our tests of HSE06 on 19 crystals without moments, the electronic permittivity was typically 2% from the measured one, and at worst 35% too low."}, "notes": ["The indices and the reflectance, at normal incidence, hold well below the gap and above the vibrations, and the polarisability is by Clausius and Mossotti's relation. A single permittivity is a mean over directions, and the single index and the reflectance follow from the mean electronic permittivity. The principal indices are listed lowest first, and the birefringence is their spread.", "Tensors have x along a and y in the plane of a and b, and a Born tensor is that of the atom at its site's listed position, with a row for each direction of the field. An element's sites are numbered in the structure's order.", "The structure's stability wasn't tested in HSE06.", "The remaining notes are on the crystal's structure and ground state.", "The gap in r²SCAN is typically 20 to 30% too narrow, by our tests."], "values": {"electronic_permittivity": 2.5, "refractive_index": 1.58, "principal_refractive_indices": [1.579, 1.584, 1.584], "birefringence": 0.006, "reflectance_below_the_gap": 0.051, "electronic_polarisability_Å3_per_formula_unit": 29.5, "electronic_permittivity_tensor": [[2.51, 0, 0], [0, 2.51, 0], [0, 0, 2.49]], "born_charges_e": [{"site": "Rb", "mean": 1.32, "tensor": [[1.3, -0.04, 0], [0.04, 1.3, 0], [0, 0, 1.36]]}, {"site": "Na1", "mean": 1.14, "tensor": [[1.21, -0.02, 0], [0.02, 1.21, 0], [0, 0, 1.0]]}, {"site": "Na2", "mean": 1.07, "tensor": [[1.07, 0.01, 0], [-0.01, 1.07, 0], [0, 0, 1.07]]}, {"site": "Li1", "mean": 1.06, "tensor": [[1.06, 0.03, 0], [0.02, 0.98, 0], [0, 0, 1.13]]}, {"site": "Li2", "mean": 0.98, "tensor": [[1.01, 0.06, -0.12], [0.06, 0.97, 0.08], [-0.08, 0.09, 0.94]]}, {"site": "Si", "mean": 2.69, "tensor": [[2.64, 0, 0], [-0.02, 2.69, 0], [0, 0, 2.75]]}, {"site": "O1", "mean": -1.7, "tensor": [[-1.89, 0.39, 0], [0.44, -1.71, 0], [0, 0, -1.51]]}, {"site": "O2", "mean": -1.68, "tensor": [[-1.53, -0.32, 0], [-0.29, -2.06, 0], [0, 0, -1.45]]}, {"site": "O3", "mean": -1.73, "tensor": [[-1.53, 0.11, 0.05], [0.07, -1.7, -0.34], [0.02, -0.34, -1.96]]}]}, "structure": {"cell": {"a": 10.843, "c": 6.285}, "sites": [["Rb", "2a", 0, 0, 0], ["Na", "2b", 0, 0, 0.5], ["Na", "4d", 0, 0.5, 0.25], ["Li", "8h", 0.0733, 0.2851, 0], ["Li", "16i", 0.1071, 0.7658, 0.256], ["Si", "8h", 0.2197, 0.5748, 0], ["O", "8h", 0.1067, 0.6739, 0], ["O", "8h", 0.161, 0.4347, 0], ["O", "16i", 0.084, 0.1964, 0.2837]], "relaxed_in": "r²SCAN", "starting_structure": "a calculated one from the Materials Project"}, "ground_state": {"method": "r²SCAN", "program": "dft", "energy_above_hull_meV_per_atom": 0, "magnetic_order": "none"}, "run_times": {"this_property": ["HSE06 single point (36 atoms, 3×3×3 k-mesh): 24 s on 16 vCPUs (AMD EPYC).", "HSE06 DFPT permittivity and Born charges with their ground state (36 atoms, 3×3×3 k-mesh, further k-points of its own for the field's response): 79 s on 32 vCPUs (AMD EPYC).", "Together these used 49 vCPU-minutes."]}}